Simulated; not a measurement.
{"formula": "Tb7RhI12", "space_group": "R-3", "property": "self-trapping of a carrier as a small polaron", "of": {"carrier": "electron"}, "method": {"name": "r²SCAN+rVV10 supercell at one k-point, searched from several distortions in PBEsol, with the carrier's self-interaction avoided by taking its energy from an orbital of the distorted, neutral cell and its forces from a run with a twentieth of it, and corrected for the cell's size", "program": "VASP 6.6.1, with our DFT code for the permittivities, and pydefect 0.10.1 for the correction", "known_error": "In 34 cases in oxides and halides, of which only three were free holes, it agreed with measurement on whether a carrier traps itself."}, "notes": ["The values leave out spin–orbit coupling.", "The remaining notes are on the crystal's structure and ground state.", "Tb is calculated as trivalent, with its 4f electrons held in the core, so their moment and levels are left out. Its PAW file is pslibrary's, regenerated with an added f projector that was set by agreement with VASP.", "The ground state's values with spin–orbit coupling are our DFT code's without it, plus the changes that VASP finds in r²SCAN, since our DFT code can't add it with our PAW files that hold 4f electrons in the core."], "caution": "Some of these results are doubtful; see the notes after them.", "structure": {"cell": {"a": 15.436, "c": 10.733}, "sites": [["Tb", "3a", 0, 0, 0], ["Tb", "18f", 0.0442, 0.16, 0.3591], ["Rh", "3b", 0, 0, 0.5], ["I", "18f", 0.016, 0.5876, 0.16], ["I", "18f", 0.0507, 0.1817, 0.8401]], "relaxed_in": "r²SCAN+rVV10", "starting_structure": "a calculated one from the Materials Project"}, "values": {"trapping_energy_eV": null}, "ground_state": {"method": "r²SCAN+rVV10", "program": "our DFT code", "energy_above_hull_meV_per_atom": 0, "magnetic_order_without_4f_moments": "none"}, "notes_on_the_results": {"notes": ["The supercell has 60 atoms, and its images lie 10.7 Å apart. In that cell, at one mean-value k-point, away from Γ, VASP relaxed two starting distortions with PBEsol. In r²SCAN+rVV10, at that k-point, the undistorted cell's lowest empty orbital is 84% on Tb and 14% on I, counting only what lies within spheres about the atoms, which would miss much of it if it is s-like. The electron's level is the energy of the lowest empty orbital of the distorted, neutral cell.", "Self-trapping energy: not settled, since from one starting structure its level reached the other band edge, which a semilocal gap puts too near, and the method can't follow it there.", "The remaining notes are on the crystal's structure and ground state.", "The ground state's band edges weren't searched for again with spin–orbit coupling, so its gap with that may be too wide.", "In r²SCAN+rVV10, a gap as narrow as this crystal's is often half the real one, or less."]}, "run_times": {"this_property": ["Our DFT code, r²SCAN single point (20 atoms, 3×3×3 k-mesh): 43 s on 4 vCPUs (Intel Xeon).", "Our DFT code, r²SCAN single point (20 atoms, 4×4×4 k-mesh): 16 s on 16 vCPUs (Intel Xeon).", "Our DFT code, r²SCAN single point with band energies, 3 runs (20 atoms, 28 k-points): from 14 s (bands at 15 k-points) to 22 s (bands at 46 k-points) on 16 vCPUs (AMD EPYC), summing to 55 s.", "Our DFT code, r²SCAN DFPT permittivity and Born charges with their ground state (20 atoms, 3×3×3 k-mesh): 8.7 min on 16 vCPUs (AMD EPYC).", "Our DFT code, r²SCAN DFPT Γ-point phonons with their ground state (20 atoms, 3×3×3 k-mesh): 59 min on 16 vCPUs (Intel Xeon)."]}}